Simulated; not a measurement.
{"formula": "C3H5N2NaO4S", "space_group": "P2_1/c", "property": "spin–orbit splittings at the band edges", "method": {"name": "r²SCAN with spin–orbit coupling", "program": "dft", "known_error": "In our tests on 11 semiconductors with no atom heavier than tellurium, r²SCAN's split-off energies were typically 5% under the measured ones (in Carrier and Wei, arXiv:cond-mat/0403409), while its gaps are usually too narrow, and its spin splittings have had only one test against measurement (Sakano et al., arXiv:1205.3005)."}, "notes": ["The bands, and so the gap, were made self-consistent with spin–orbit coupling, with no atom moved.", "The crystal has an inversion, which with time reversal keeps every level twofold, so no band's spins are split.", "Coordinates of k are in the reciprocal axes of the conventional cell.", "The remaining notes are on the crystal's structure and ground state.", "The gap in r²SCAN+rVV10 is typically 20 to 30% too narrow, by our tests."], "structure": {"cell": {"a": 10.268, "b": 6.893, "c": 10.064, "beta": 116.43}, "sites": [["Na", "4e", 0.0058, 0.0168, 0.2644], ["C", "4e", 0.3527, 0.7038, 0.5949], ["C", "4e", 0.4107, 0.7156, 0.0045], ["C", "4e", 0.466, 0.6005, 0.7027], ["O", "4e", 0.0832, 0.7481, 0.9219], ["O", "4e", 0.1528, 0.5483, 0.643], ["O", "4e", 0.1584, 0.2266, 0.9183], ["O", "4e", 0.176, 0.6013, 0.1656], ["N", "4e", 0.4193, 0.125, 0.8251], ["N", "4e", 0.4498, 0.2356, 0.946], ["H", "4e", 0.1517, 0.1721, 1.0041], ["H", "4e", 0.2627, 0.2403, 0.9484], ["H", "4e", 0.3207, 0.0565, 0.7706], ["H", "4e", 0.3556, 0.6254, 0.9079], ["H", "4e", 0.4714, 0.512, 0.793], ["S", "4e", 0.178, 0.7274, 0.58]], "relaxed_in": "r²SCAN+rVV10", "starting_structure": "a measured one from the Crystallography Open Database"}, "values": {"r²SCAN_gap_without_the_coupling_eV": 5.28, "r²SCAN_gap_with_the_coupling_eV": 5.28, "valence_top_at": "near k = (0.08, 0, −0.42)", "conduction_bottom_at": "zone-boundary point k = (0, 0.5, 0.5)", "valence_spin_splitting_meV": 0, "valence_spin_splitting_coefficient_α_eV_Å": 0, "conduction_spin_splitting_meV": 0, "conduction_spin_splitting_coefficient_α_eV_Å": 0}, "ground_state": {"method": "r²SCAN+rVV10", "program": "dft", "energy_above_hull_meV_per_atom": 185, "magnetic_order": "none"}, "notes_on_the_results": {"notes": ["Without the coupling, neither edge is a threefold level that lies clear of the other bands, so no split-off energy is given.", "The remaining notes are on the crystal's structure and ground state.", "Its volume ends 5% smaller than in the measured structure from which it began. The calculation leaves out thermal and zero-point expansion."]}, "run_times": {"this_property": ["r²SCAN single point, 2 runs (64 atoms): 9 s (16 k-points) and 18 s (72 k-points) on 16 vCPUs (AMD EPYC).", "r²SCAN single point with band energies, 2 runs (64 atoms, 16 k-points): 24 s (bands at 48 k-points) and 31 s (bands at 67 k-points) on 16 vCPUs (AMD EPYC).", "r²SCAN+SOC single point with band energies (64 atoms, 16 k-points, with a search for the band edges over many further k-points): 35 s on 16 vCPUs (AMD EPYC).", "Together these used 31 vCPU-minutes."]}}